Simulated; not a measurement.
{"formula": "Zr9C4O2", "space_group": "P-3c1", "property": "relaxed structure and formation energy", "method": {"name": "r²SCAN", "program": "dft", "known_error": "On alloys and other crystals with few anions or none in our tests, it missed measured formation enthalpies by 0.05 eV per atom and volumes by 1.5% on average. Its competing phases and elements may have used any of our builds. Put on one zero, their energies agreed within 0.13 meV per atom in nine of ten, but about one magnetic run in fifty ended in another state."}, "notes": ["A learned potential took the relaxation's first steps, and DFT finished it. No distortion of lower symmetry was looked for, except any that an order of spins or orbitals brings, so the crystal may be unstable against one.", "The hull is built from a list of measured and predicted phases of these elements, in the same method. Most of those were relaxed by a learned potential and then loosely by DFT, which in a few left the potential's cell as it was.", "In our tests the cohesive energies of 22 transition metals missed by 0.4 eV per atom on average, and a compound carries its elements' errors in proportion.", "The states at the Fermi level are averaged over about 0.1 eV.", "A label such as Zr1 counts that element's sites, in the structure's order.", "The formation energy is relative to ω-Zr (lower in r²SCAN than its usual form), graphite and O₂ molecules.", "Our list of phases has no other structure of this formula, so none was compared."], "caution": "Some of these results are doubtful; see the notes after them.", "structure": {"cell": {"a": 5.72, "c": 15.966}, "sites": [["Zr", "6f", 0.3272, 0, 0.25], ["Zr", "12g", 0.0089, 0.3422, 0.5825], ["C", "4d", "1/3", "2/3", 0.1737], ["C", "4d", "1/3", "2/3", 0.4949], ["O", "4c", 0, 0, 0.1646]], "relaxed_in": "r²SCAN", "before_relaxation": {"source": "a calculated one from the Alexandria database", "space_group": "P-3c1", "cell": {"a": 5.745, "c": 16.025}, "sites": [["Zr", "6f", 0.3282, 0, 0.25], ["Zr", "12g", 0.0088, 0.3425, 0.5823], ["C", "4d", "1/3", "2/3", 0.1734], ["C", "4d", "1/3", "2/3", 0.4949], ["O", "4c", 0, 0, 0.1642]]}}, "values": {"formation_energy_eV_per_atom": -1.283, "energy_above_hull_meV_per_atom": 106, "cohesive_energy_eV_per_atom": 7.11, "band_gap_eV": 0.0, "states_at_fermi_level_per_eV_per_atom": 0.71, "unenhanced_sommerfeld_coefficient_mJ_per_K2_per_mol_of_atoms": 1.68, "density_g_per_cm3": 6.61, "volume_Å3_per_atom": 15.08, "magnetic_order": "ferromagnetic", "kind_of_order_is_decided_in_this_method": false, "net_moment_μB_per_formula_unit": 0.92, "dimensions_of_bonding": 3, "is_polar": false, "nearest_neighbours_Å": {"Zr–C": 2.28, "Zr–O": 2.32}, "neighbours": {"Zr1": "2 C at 2.28 Å, 2 O at 2.32 Å and 12 Zr at 3.24 to 3.33 Å", "Zr2": "3 C (1 at 2.29, 1 at 2.32 and 1 at 2.36 Å), 1 O at 2.34 Å and 12 Zr at 3.21 to 3.35 Å", "C1": "6 Zr (3 at 2.28 and 3 at 2.36 Å)", "C2": "6 Zr (3 at 2.29 and 3 at 2.32 Å)", "O": "6 Zr (3 at 2.32 and 3 at 2.34 Å)"}, "lowest_mixture_of_other_formulas": [{"formula": "Zr6C3O2", "space_group": "C2/m", "share_of_atoms": 0.489, "formation_energy_eV_per_atom": -1.685, "structure_is_from": "Alexandria"}, {"formula": "Zr3C2", "space_group": "Fddd", "share_of_atoms": 0.333, "formation_energy_eV_per_atom": -0.885, "structure_is_from": "OQMD"}, {"formula": "Zr3O", "space_group": "R-3c", "share_of_atoms": 0.178, "formation_energy_eV_per_atom": -1.52, "structure_is_from": "the Materials Project"}], "energy_above_that_mixture_meV_per_atom": 106}, "notes_on_the_results": {"notes": ["Through its 2 C and 2 O, Zr1 shares edges with 4 Zr, and corners with 12 Zr (Zr–C/O–Zr 90 to 178°). Through its 3 C and 1 O, Zr2 shares edges with 4 Zr, and corners with 12 Zr (Zr–C/O–Zr 90 to 178°).", "The magnetic order is undecided, since the lowest states are too close to rank with confidence. DFT often gives a metal weak moments that the real one lacks, so this one's may not be real."]}, "run_times": {"relaxation_and_ground_state": ["The learned potential PET-MAD, first guess at the structure, which DFT may not use (30 atoms): 14 s on 4 vCPUs (Intel Xeon).", "r²SCAN single point, 12 runs (30 atoms): from 17 s (72 k-points, light settings) to 6.0 min (72 k-points, spin-polarised, light settings) on 4 vCPUs, summing to 24 min.", "r²SCAN single point (60 atoms, 36 k-points, spin-polarised, light settings): 53 s on 16 vCPUs (AMD EPYC).", "r²SCAN relaxation (30 atoms, 144 k-points, 5 steps): 34 s on 4 vCPUs (AMD EPYC 9R45).", "r²SCAN single point with band energies (30 atoms, 243 k-points, bands at 69 k-points, spin-polarised): 4 s on one H100 GPU.", "Together these used 1.9 vCPU-hours and 4 s of an H100."]}}